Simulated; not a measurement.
{"formula": "Y5CuIn4", "space_group": "P4/mmm", "property": "magnetic moments under pressure", "method": {"name": "r²SCAN, from cells of slightly less and more volume with the shape and atoms relaxed, at 0 K", "program": "dft", "known_error": "In our tests of r²SCAN on three strongly magnetic metals, the net moment's fall with pressure was within 12% of the measured one in two of them, but three times too small in YFe₂, and in 29 crystals whose d ln m/d ln V was 1 or more, another meta-GGA found no magnetic order in half, and typically differed by a factor of two in the rest."}, "caution": "The crystal's structure or ground state is in some doubt; see the notes after the results.", "structure": {"cell": {"a": 3.522, "c": 20.414}, "sites": [["Y", "1a", 0, 0, 0], ["Y", "2g", 0, 0, 0.2092], ["Y", "2g", 0, 0, 0.4175], ["Cu", "1d", 0.5, 0.5, 0.5], ["In", "2h", 0.5, 0.5, 0.1049], ["In", "2h", 0.5, 0.5, 0.3141]], "relaxed_in": "r²SCAN", "starting_structure": "a calculated one from the Alexandria database"}, "values": {"log_moment_slope_with_log_volume": -0.06, "hydrostatic_bulk_modulus_GPa": 63.2}, "ground_state": {"method": "r²SCAN", "program": "dft", "energy_above_hull_meV_per_atom": 34, "magnetic_order": "antiferromagnetic", "kind_of_order_is_decided_in_this_method": false}, "notes_on_the_results": {"notes": ["With 2% less and more volume (steps of 0.02 in ln V), and the shape and atoms relaxed, in the same magnetic order, the pressure changes by +1.32 and −1.21 GPa, which is a bulk modulus of 63.2 GPa. Each 1% of volume changes a by 0.36% and c by 0.28%.", "The integral of the spin density's size, which is 0.10 μB per atom, changes by +0.14% when squeezed and by −0.10% when stretched, so d ln m/d ln V is −0.06.", "The remaining notes are on the crystal's structure and ground state.", "The magnetic order is undecided, since the lowest states are too close to rank with confidence. DFT often gives a metal weak moments that the real one lacks, so this one's may not be real."]}, "run_times": {"this_property": ["r²SCAN relaxation in a fixed cell, 5 runs (20 atoms, 196 k-points, spin-polarised): from 34 s (1 step) to 75 s (3 steps) on 16 vCPUs (AMD EPYC), summing to 4.3 min."]}}